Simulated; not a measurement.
{"property": "core-level binding energies and their shifts (XPS)", "surface": "bare TiN(100)", "species": "Sn(NMe2)4 (tetrakis(dimethylamido)tin), adsorbed whole. 1 of its N is bonded to 1 Ti of the surface.", "structure_from": "r²SCAN+rVV10 in our DFT code relaxed it, after a search with a learned potential. It's the lowest structure found in which the adsorbate stays whole, but the search also met a lower product of a reaction. In that functional it lies at -1.44 eV from the clean slab and the free adsorbate.", "series": ["Core levels after adsorption of the compounds M(NMe2)4 on bare TiN(100), changing the central atom M", "Core levels after adsorption of Sn(NMe2)4 on the metals, nitrides and oxides that meet in selective deposition, changing the surface"], "slab": "The slab was cut from the bulk crystal, with 4 atomic layers. The lowest 2 are held at the bulk's places. Here its cell has 52 Ti, 56 N, Sn, 8 C and 24 H in all, on 1.16 nm², which makes 0.86 of the added species per nm².", "definition": "A binding energy is the energy that takes one electron out of that atom's core shell, with the other electrons relaxed and the nuclei held, as in the main line of an X-ray photoelectron spectrum (XPS). It counts from the Fermi level. For a shift from a gas, the clean face's work function is added. A shift is this line less the other, so that a positive one is a higher binding energy. Its initial-state part is the change in the depth of the shell's Kohn–Sham level without a hole, and its final-state part is the rest, which is negative where the hole is better screened. Satellites, multiplets and vibrations are left out.", "method": "Plane-wave PAW DFT in VASP 6.6.1, in r²SCAN, RPBE and PBEsol, all on that one structure, with a cutoff of 450 eV, real-space projectors, Gaussian smearing of 0.15 eV, a Γ-centred 3×3 mesh, and the Coulomb kernel cut off across the vacuum. The PAW files are Ti_sv, N_GW, Sn_d, C and H. Each energy is the difference of two self-consistent total energies, with and without the hole (ΔSCF). The hole is spherical and has no spin, and the rest of the core is frozen. The runs have no spin. The electron goes to the Fermi level. Our own classical correction, for a charge and its mirror image with the calculated dipole, takes out the repulsion of the hole's periodic images. Charges are Bader's, from critic2, and count the hole's own. They're only a rough guide to a shift, since a hole makes its atom's basin swell, and the border between two atoms of one element moves easily. So a species' gain of Bader electrons overstates what the hole draws from the slab, most of all where its atom is bonded to the surface. A bond here is a distance within about 0.4 Å of the sum of two covalent radii.", "scale": "The calculation gives only differences, so each functional is made to match one measured line of each element, which no shift depends on: Sn 3d5/2 at 484.9 eV from the Fermi level in white tin (as given by the X-Ray Data Booklet); N 1s at 405.52 eV in NH3 gas (as given by Jana and Herbert, 2023); C 1s at 290.84 eV in CH4 gas (as given by Wang and Chong, 2025); Ti 2p3/2 at 453.8 eV from the Fermi level in titanium (as given by the X-Ray Data Booklet).", "known_errors": "Our lab check was on faces of metals, clean and with atoms or small molecules. r²SCAN missed 19 measured shifts of the substrate's own top atoms by 0.07 eV on average, or 20% of their mean size (RPBE by 0.06 eV and PBEsol by 0.06 eV), and by 0.1 at most, and had the right sign in 15 of the 15 of 0.2 eV or more. It missed 34 binding energies by 0.20 eV on average, or 0.05% (RPBE by 0.26 eV and PBEsol by 0.27 eV), and by 0.7 at most. In a change of those from one species or surface to another it missed by 0.29 eV, or 23% of the changes' mean size. That met our own marks. It had no case like this one, with such a species on this sort of substrate, so these values' errors may be larger. The scale of Sn and Ti is set in a metallic crystal, and carries over to other materials less well. On such scales r²SCAN's binding energies of gases were off from measurements by -0.1 to +0.1 eV for Sn, -1.2 to -0.3 eV for Ti, -1.1 to -0.3 eV for Cr, +0.3 to +0.4 eV for Fe and +0.2 to +0.9 eV for Co (at most 0.3%), and no other element was tested. A distance between such a line and another element's has that error too, and shifts between like compounds should be surer. On the molecules by which we chose the PAW files, r²SCAN's shifts differed on average from those of all-electron PySCF, whose whole core relaxes, by 0.03 eV for Sn (1%; 5 molecules; 0.17 eV in the final-state part alone), 0.04 eV for N (1%; 8 molecules; 0.02 eV in the final-state part alone), 0.05 eV for C (1%; 10 molecules; 0.03 eV in the final-state part alone) and 0.09 eV for Ti (3%; 3 molecules; 0.10 eV in the final-state part alone). In tests on Al, Cu or Ru, a line moved by 0.02 eV on average and 0.07 at most with the holes twice as far apart, at the same coverage (6 holes, in PBEsol); by 0.01 eV on average and 0.02 at most with a finer k-mesh (6 holes, in PBEsol); by 0.04 eV on average and 0.14 at most with a cutoff of 600 eV and exact projectors (6 holes, in r²SCAN). At the top of a tall species the holes' distance moved one by 0.11 eV. No thicker slab of a metal was tested. No shift of a surface species from a free molecule was checked against measurements, and such a one also has the error of the face's vacuum level. The lines are for this coverage, and include the field of the species in the other cells. In three PBEsol tests outside metals, a quarter of the coverage moved a line by 0.14 to 0.37 eV, or 14 to 27% of the species' change to the vacuum level. A line also depends on its structure: bonds 0.02 Å shorter moved one molecule's Hf 4f by 0.22 eV.", "substrate": {"about": "Its own lines are of a hole in a supercell of 128 atoms of the bulk crystal, at the slab's calculated lattice. The scales' crystals have lattices of their own, so even a pure metal's line can differ a little from the one that sets its scale.", "binding_energy_eV": {"Ti 2p3/2": {"r²SCAN": 454.73, "RPBE": 454.75, "PBEsol": 454.76}, "N 1s": {"r²SCAN": 397.22, "RPBE": 397.22, "PBEsol": 397.43}}, "clean_face's_work_function_eV": {"r²SCAN": 2.71, "RPBE": 2.63, "PBEsol": 2.91}, "work_function_with_the_species_in_r²SCAN_eV": 2.25}, "lines": [{"line": "Sn 3d5/2", "atom": "Sn1", "which_is": "Sn in Sn(NMe2)4, bonded to 4 N", "atoms_like_it_with_itself": 1, "bond_lengths_ang": {"N": [2.02, 2.03, 2.03, 2.12]}, "height_over_the_clean_face's_outermost_heavy_atom_ang": 3.9, "binding_energy_eV": {"r²SCAN": 486.93, "RPBE": 486.75, "PBEsol": 486.68}, "shifts": [{"from": "free Sn(NMe2)4's Sn bonded to 4 N", "eV": {"r²SCAN": -1.84, "RPBE": -1.94, "PBEsol": -1.75}, "initial-state_part_in_r²SCAN_eV": 0.83, "final-state_part_in_r²SCAN_eV": -2.67}], "in_r²SCAN": {"bader_charge_without_and_with_the_hole_e": [2.06, 2.03], "species'_gain_of_bader_electrons_with_the_hole": 1.06, "correction_for_the_hole's_images_already_included_eV": 0.0}}, {"line": "N 1s", "atom": "N2", "which_is": "N in Sn(NMe2)4, bonded to 2 C and Sn, and to Ti of the surface", "atoms_like_it_with_itself": 1, "bond_lengths_ang": {"C": [1.48, 1.48], "Sn": [2.12], "surface Ti": [2.53]}, "height_over_the_clean_face's_outermost_heavy_atom_ang": 2.4, "binding_energy_eV": {"r²SCAN": 399.72, "RPBE": 399.61, "PBEsol": 399.7}, "shifts": [{"from": "the substrate's own line", "eV": {"r²SCAN": 2.5, "RPBE": 2.39, "PBEsol": 2.27}, "initial-state_part_in_r²SCAN_eV": 1.83, "final-state_part_in_r²SCAN_eV": 0.67}, {"from": "free Sn(NMe2)4's N bonded to 2 C and Sn", "eV": {"r²SCAN": -0.95, "RPBE": -1.09, "PBEsol": -0.94}, "initial-state_part_in_r²SCAN_eV": 1.43, "final-state_part_in_r²SCAN_eV": -2.38}], "in_r²SCAN": {"bader_charge_without_and_with_the_hole_e": [-1.18, -1.16], "species'_gain_of_bader_electrons_with_the_hole": 0.84, "correction_for_the_hole's_images_already_included_eV": 0.0}}, {"line": "C 1s", "atom": "C3", "which_is": "C in Sn(NMe2)4, bonded to 3 H and N", "atoms_like_it_with_itself": 8, "bond_lengths_ang": {"H": [1.1, 1.1, 1.11], "N": [1.44]}, "height_over_the_clean_face's_outermost_heavy_atom_ang": 2.8, "doubt": "With a hole in every cell the work function is under 2 eV, so the species probably draws too many electrons. In one such test, putting the holes twice as far apart cut those by 30%, and the line by 0.11 eV.", "binding_energy_eV": {"r²SCAN": 286.74, "RPBE": 286.63, "PBEsol": 286.52}, "shifts": [{"from": "free Sn(NMe2)4's C bonded to 3 H and N", "eV": {"r²SCAN": -1.52, "RPBE": -1.63, "PBEsol": -1.52}, "initial-state_part_in_r²SCAN_eV": 0.66, "final-state_part_in_r²SCAN_eV": -2.18}], "in_r²SCAN": {"bader_charge_without_and_with_the_hole_e": [0.34, -0.81], "species'_gain_of_bader_electrons_with_the_hole": 0.63, "range_of_the_like_atoms'_initial-state_shifts_from_this_one_eV": [-0.29, 0.18], "correction_for_the_hole's_images_already_included_eV": -0.01}}, {"line": "N 1s", "atom": "N4", "which_is": "N in Sn(NMe2)4, bonded to 2 C and Sn", "atoms_like_it_with_itself": 1, "bond_lengths_ang": {"C": [1.44, 1.44], "Sn": [2.02]}, "height_over_the_clean_face's_outermost_heavy_atom_ang": 5.7, "doubt": "With a hole in every cell the work function is under 2 eV, so the species probably draws too many electrons. In one such test, putting the holes twice as far apart cut those by 30%, and the line by 0.11 eV. The hole draws much of an electron from the slab, although it lies over 4 Å above the surface. That state may be weak in a spectrum, whose main line would then lie higher.", "binding_energy_eV": {"r²SCAN": 399.54, "RPBE": 399.41, "PBEsol": 399.49}, "shifts": [{"from": "the substrate's own line", "eV": {"r²SCAN": 2.33, "RPBE": 2.2, "PBEsol": 2.06}, "initial-state_part_in_r²SCAN_eV": 0.74, "final-state_part_in_r²SCAN_eV": 1.59}, {"from": "free Sn(NMe2)4's N bonded to 2 C and Sn", "eV": {"r²SCAN": -1.13, "RPBE": -1.28, "PBEsol": -1.15}, "initial-state_part_in_r²SCAN_eV": 0.34, "final-state_part_in_r²SCAN_eV": -1.47}], "in_r²SCAN": {"bader_charge_without_and_with_the_hole_e": [-1.34, -1.19], "species'_gain_of_bader_electrons_with_the_hole": 0.9, "correction_for_the_hole's_images_already_included_eV": -0.08}}, {"line": "N 1s", "atom": "N5", "which_is": "N in Sn(NMe2)4, bonded to 2 C and Sn", "atoms_like_it_with_itself": 2, "bond_lengths_ang": {"C": [1.44, 1.45], "Sn": [2.03]}, "height_over_the_clean_face's_outermost_heavy_atom_ang": 3.9, "doubt": "With a hole in every cell the work function is under 2 eV, so the species probably draws too many electrons. In one such test, putting the holes twice as far apart cut those by 30%, and the line by 0.11 eV.", "binding_energy_eV": {"r²SCAN": 399.19, "RPBE": 399.11, "PBEsol": 399.2}, "shifts": [{"from": "the substrate's own line", "eV": {"r²SCAN": 1.97, "RPBE": 1.89, "PBEsol": 1.76}, "initial-state_part_in_r²SCAN_eV": 1.15, "final-state_part_in_r²SCAN_eV": 0.82}, {"from": "free Sn(NMe2)4's N bonded to 2 C and Sn", "eV": {"r²SCAN": -1.48, "RPBE": -1.58, "PBEsol": -1.45}, "initial-state_part_in_r²SCAN_eV": 0.75, "final-state_part_in_r²SCAN_eV": -2.23}], "in_r²SCAN": {"bader_charge_without_and_with_the_hole_e": [-1.27, -1.19], "species'_gain_of_bader_electrons_with_the_hole": 0.92, "correction_for_the_hole's_images_already_included_eV": -0.01}}, {"line": "Ti 2p3/2", "atom": "Ti6", "which_is": "surface Ti bonded to 5 N, and to N of the species", "atoms_like_it_with_itself": 1, "bond_lengths_ang": {"N": [2.09, 2.11, 2.12, 2.12, 2.14], "species N": [2.53]}, "height_over_the_clean_face's_outermost_heavy_atom_ang": 0.0, "binding_energy_eV": {"r²SCAN": 454.93, "RPBE": 454.92, "PBEsol": 454.93}, "shifts": [{"from": "the substrate's own line", "eV": {"r²SCAN": 0.2, "RPBE": 0.16, "PBEsol": 0.17}, "initial-state_part_in_r²SCAN_eV": 0.33, "final-state_part_in_r²SCAN_eV": -0.13}], "in_r²SCAN": {"bader_charge_without_and_with_the_hole_e": [1.86, 1.48], "correction_for_the_hole's_images_already_included_eV": 0.0}}], "agreement_of_the_functionals": {"shifts_whose_sign_they_agree_on": 9, "shifts_whose_sign_they_disagree_on": 0, "their_mean_span": "0.17 eV, or 11% of the shifts' mean size"}, "clean_face's_top_atoms'_binding_energies_in_r²SCAN_eV": ["N bonded to 5 Ti, 0.0 Å deep: 396.83", "Ti bonded to 5 N, 0.2 Å deep: 454.80", "N bonded to 6 Ti, 2.2 Å deep: 397.44", "Ti bonded to 6 N, 2.2 Å deep: 454.55"], "structure": {"about": "In Å, with z along the outward normal. The atoms with lines are numbered, and the rest of the species and the slab's nearest atoms follow.", "cell_ang": [[10.77, 0.0, 0.0], [0.0, 10.77, 0.0], [0.0, 0.0, 24.0]], "atoms": ["Sn1 0.00 0.00 0.00", "N2 -0.31 1.55 -1.40", "C3 2.80 -0.52 -1.10", "N4 -0.16 0.74 1.88", "N5 -1.58 -1.28 0.06", "Ti6 -0.23 1.11 -3.89", "C -1.43 0.92 2.53", "C 0.92 1.43 2.53", "H -1.72 1.99 2.59", "H -1.40 0.54 3.56", "H -2.22 0.39 2.00", "H 1.86 1.26 2.00", "H 1.05 1.07 3.56", "H 0.75 2.52 2.59", "N 1.95 -0.54 0.07", "C 2.30 -1.62 0.98", "H 2.52 0.32 -1.75", "H 2.77 -1.46 -1.68", "H 3.85 -0.36 -0.82", "H 3.34 -1.51 1.30", "H 1.67 -1.57 1.88", "H 2.20 -2.62 0.54", "C -1.64 2.11 -1.05", "C 0.69 2.58 -1.05", "H -1.79 3.04 -1.62", "H -2.43 1.41 -1.29", "H -1.71 2.38 0.02", "H 0.47 3.50 -1.62", "H 1.70 2.24 -1.29", "H 0.65 2.86 0.01", "C -1.44 -2.43 0.94", "C -2.37 -1.57 -1.10", "H -0.88 -2.16 1.84", "H -0.95 -3.29 0.46", "H -2.44 -2.76 1.26", "H -2.45 -0.68 -1.74", "H -3.40 -1.83 -0.82", "H -1.98 -2.42 -1.70", "N -0.22 1.10 -5.98", "N -0.64 3.19 -3.90", "N -2.31 0.69 -3.87", "N 1.86 1.52 -3.87", "N 0.19 -0.98 -3.82", "Ti 2.27 -0.57 -4.00", "Ti -1.88 -1.39 -4.00", "N -1.47 7.30 -3.88", "N 2.68 -2.64 -3.87", "Ti -2.72 2.76 -4.02", "Ti 1.44 3.59 -4.02", "N -3.96 -1.81 -3.87", "N -6.43 -0.15 -3.87", "Ti -2.27 0.68 -6.01", "Ti -0.63 3.15 -6.02", "Ti 1.83 1.50 -6.01", "Ti 0.19 -0.95 -5.99", "Ti -4.37 0.27 -4.03", "Ti 3.93 1.93 -4.03", "N 1.02 5.65 -3.86", "Ti -3.54 6.89 -4.02", "N -3.12 4.83 -3.86", "Ti -6.02 -2.22 -4.03", "Ti -1.05 5.25 -4.03"]}, "run_times": ["the ground state of a slab in VASP, in PBEsol and then RPBE and then r²SCAN (141 atoms): 2,344 s on 16 vCPUs (AMD EPYC).", "a core hole of a slab in VASP, in PBEsol and then RPBE and then r²SCAN, 6 runs (141 atoms): 3,408 to 6,733 s each on 16 vCPUs (AMD EPYC, Intel Xeon)."]}